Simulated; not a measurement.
{"formula": "Sr6Au5", "space_group": "Immm", "property": "orbital make-up of the electronic states", "method": {"name": "r²SCAN, with Löwdin's projections of the states", "program": "our DFT code", "known_error": "In our tests on 61 crystals, our DFT code and VASP agreed within 0.05 eV on a centre and 1 point on a share nine times in ten, but another choice of orbitals often changes a share by 10 to 60% of itself, and typically moves a centre by 0.1 eV, or by 0.3 for an early metal's d and 0.7 for a metal's p."}, "notes": ["Our DFT code projects the states on free atoms' orbitals, made orthogonal by Löwdin's method, and our own script averages over energy, so counts and shares are approximate.", "A shell's centre is the mean energy of the middle 80% of its filled states, over all its element's atoms, and its marks are the means around their 10% and 90% points. Its count includes its share of the bonds, so a formally empty shell has one too.", "Energies are from the Fermi level, and states are counted down to −12 eV. A shell may have gaps between its marks, so its centre is a mean and needn't be a level. Weight in a distant band can pull a mark far out, and the centre too.", "Densities of states are of both spins, and are converged to about 5%, except beside narrow peaks and in dips. Those at the Fermi level are averaged over about 0.1 eV, so beside a steep edge they take in its tail.", "The rest of the states lies in shells that aren't named, such as most elements' outer s, or in no orbital, as between the atoms. Most metals' empty p shells aren't projected on, so their neighbours' counts and shares take in part of that weight.", "The empty d shell of Sr is projected on for the shares, and not for the counts.", "The d shell of Sr is wide enough to take in part of the neighbours' states, so its weight at the Fermi level can be too high.", "These states are calculated without spin–orbit coupling, which would split Au 5d."], "values": {"filled_shells": {"Au 5d": {"electrons_per_atom": 9.9, "centre_eV": -4.68, "lower_mark_eV": -5.0, "upper_mark_eV": -4.2}}, "states_at_the_fermi_level_per_eV_per_atom": 0.72, "mean_states_per_eV_per_atom_in_ranges_from_the_fermi_level": {"−1.5 to 0 eV": 0.4, "−0.3 to 0 eV": 0.66, "0 to 0.3 eV": 0.8, "0 to 1.5 eV": 0.68}, "shares_at_the_fermi_level_percent": {"Sr 4d": 66, "Au 5d": 3, "the rest": 31}, "states_at_the_fermi_level_per_eV_per_atom_of_its_element": {"Sr 4d": 0.87, "Au 5d": 0.046}}, "structure": {"cell": {"a": 5.365, "b": 7.631, "c": 16.172}, "sites": [["Sr", "4g", 0, 0.2449, 0], ["Sr", "8l", 0, 0.2527, 0.3316], ["Au", "2b", 0, 0.5, 0.5], ["Au", "4i", 0, 0, 0.1671], ["Au", "4j", 0.5, 0, 0.3372]], "relaxed_in": "r²SCAN", "starting_structure": "a calculated one from the Alexandria database"}, "ground_state": {"method": "r²SCAN", "program": "our DFT code", "energy_above_hull_meV_per_atom": 62, "magnetic_order": "none"}, "notes_on_the_results": {"notes": ["Within 1.5 eV of the Fermi level the density of states, per eV and atom and averaged over about 0.1 eV, is highest (0.83) at +0.15 eV. Within 1.5 eV of the Fermi level it is lowest (0.12) at the lower end of that range."]}, "run_times": {"this_property": ["Our DFT code, r²SCAN single point with density of states, 2 runs (11 atoms, 7×7×7 k-mesh, 13×13×13 k-mesh for the density of states): 87 s to 2.1 min each on 16 vCPUs (Intel Xeon).", "Of these, the runs added for the analysis of the shells (methods run: r²SCAN) used 23 vCPU-minutes.", "Of these, the runs added for the analysis of the Fermi level (methods run: r²SCAN) used 33 vCPU-minutes.", "A calculation may also rest on runs that weren't added for it."]}}